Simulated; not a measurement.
{"formula": "LiNi2O4", "space_group": "Imma", "property": "effective masses", "method": {"name": "r²SCAN+U without spin–orbit coupling or phonons, as the bare bands' conductivity masses, averaged over each edge's carriers at 300 K", "program": "The DFT code and BoltzTraP2 26.3.1", "known_error": "We have no test on magnets, whose masses depend strongly on the functional and the U."}, "notes": ["A carrier's mass is the harmonic mean over directions.", "The distance to the next band is the least at one k-point, among the states within 0.1 eV of the edge.", "A density-of-states mass is that of one band with both spins which would hold as many carriers.", "The moments are held in their order, which a real crystal may have lost at 300 K. Another order, even of nearly the same energy, can halve or double a heavy mass.", "These masses can depend strongly on the U, and with the same U two codes differed by a quarter in one of our tests. Real carriers in such a crystal may hop as small polarons, which are left out.", "Coordinates of k are in the reciprocal axes of the conventional cell.", "The remaining notes are on the crystal's structure and ground state.", "In our tests on oxides, the gap in r²SCAN with a U missed measured ones by 0.5 eV on average, and was about as often too wide as too narrow.", "r²SCAN+U can choose the wrong magnetic order, or give one to a crystal that really has none."], "caution": "Some of these results are doubtful; see the notes after them.", "structure": {"cell": {"a": 5.569, "b": 5.575, "c": 8.325}, "sites": [["Li", "4e", 0, 0.25, 0.6379], ["Ni", "4a", 0, 0, 0], ["Ni", "4c", 0.25, 0.25, 0.25], ["O", "8h", 0, 0.0256, 0.2238], ["O", "8i", 0.2223, 0.25, 0.0009]], "relaxed_in": "r²SCAN+U (U = 2.4 eV on Ni)", "starting_structure": "a calculated one from the Materials Project"}, "values": {"electron_mass_mₑ": 2.6, "electron_masses_by_direction_mₑ": {"along a": 1.6, "along b": 2.6, "along c": 6.6}, "electron_density_of_states_mass_mₑ": 3.9, "effective_density_of_conduction_states_at_300_K_per_cm3": 1.9e+20, "conduction_bottom_at": "near k = (0.41, 0.5, 0.5)", "distance_to_the_next_conduction_band_of_its_spin_eV": 0.0, "distance_to_the_conduction_bottom_of_the_other_spin_eV": 0.11, "hole_mass_mₑ": 2.1, "hole_masses_by_direction_mₑ": {"along c": 1.4, "along b": 2.5, "along a": 3.4}, "hole_density_of_states_mass_mₑ": 1.6, "effective_density_of_valence_states_at_300_K_per_cm3": 4.9e+19, "valence_top_at": "Γ", "distance_to_the_next_valence_band_of_its_spin_eV": 0.04, "distance_to_the_valence_top_of_the_other_spin_eV": 1.21}, "ground_state": {"method": "r²SCAN+U", "program": "dft", "energy_above_hull_meV_per_atom": 0, "magnetic_order": "ferromagnetic"}, "notes_on_the_results": {"notes": ["HSE06 puts the conduction bottom at zone-boundary point k = (0, 0, 1), so the electrons' masses may differ from these.", "The gap of these bands, 0.45 eV, is well under HSE06's, 1.81, but HSE06 can overstate the gaps of such compounds, so either may be the nearer.", "The real crystal may be a metal, without these band edges.", "A check of the slopes at some points suggests that the interpolation makes the electrons about 8% too heavy.", "The remaining notes are on the crystal's structure and ground state.", "The crystal's relaxation began in space group P-1 with 14 atoms in the primitive cell, and ended within 0.03 Å of the higher symmetry of space group Imma."]}, "run_times": {"this_property": ["r²SCAN+U single point with band energies, 7 runs (14 atoms, 300 k-points, spin-polarised): from 12 s (bands at 72 k-points) to 41 s (bands at 320 k-points) on 16 vCPUs (Intel Xeon), summing to 2.9 min.", "BoltzTraP2, band interpolation and Boltzmann transport (14 atoms, 8 bands, 717 irreducible k-points): 40 s on 4 vCPUs (AMD EPYC).", "Together these used 50 vCPU-minutes."]}}